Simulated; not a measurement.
{"formula": "BaRh2Sn2", "space_group": "I4/mmm", "property": "Bader charges", "method": {"name": "r²SCAN, with Bader's analysis of the density", "program": "our DFT code", "known_error": "In our tests on over 100 crystals, our DFT code's and VASP's mean charges of an element differed by 0.01 e in the median, and by about 0.3 e at most, in perchlorates, where our DFT code's match a calculation with all the electrons."}, "notes": ["A Bader charge is not an oxidation state: in a salt it's usually smaller, and in an alloy it also counts how the atoms share the space.", "Our own script averages the atoms' charges, and gives any maximum of the density on a bond between two like atoms of a non-metal or metalloid to those atoms.", "Electrons between the atoms, as in an electride, count as an atom's unless the density has a maximum there.", "The values leave out spin–orbit coupling."], "structure": {"cell": {"a": 4.492, "c": 12.04}, "sites": [["Ba", "2a", 0, 0, 0], ["Rh", "4d", 0, 0.5, 0.25], ["Sn", "4e", 0, 0, 0.3603]], "relaxed_in": "r²SCAN", "starting_structure": "a calculated one from the Open Quantum Materials Database"}, "values": {"mean_charges_e": {"Ba": 1.29, "Rh": -0.71, "Sn": 0.07}, "mean_basin_volumes_Å3": {"Ba": 26.7, "Rh": 22.5, "Sn": 24.9}}, "ground_state": {"method": "r²SCAN", "program": "our DFT code", "energy_above_hull_meV_per_atom": 0, "magnetic_order": "none"}, "run_times": {"this_property": ["Our DFT code, r²SCAN single point with Bader charges (5 atoms, 800 k-points): 17 s on 4 vCPUs (AMD EPYC)."]}}